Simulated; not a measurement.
{"material": "amorphous SiO₂/largely crystalline HfO₂ with an oxide layer of 75% Pb and 25% Th", "family": "dipole layers between amorphous silica and largely crystalline hafnia", "design": {"dopant": "Pb", "codopant": "Th", "share": 25}, "added_cations_1e14_per_cm2": {"Pb": 5.44, "Th": 1.81}, "method": "Learned potentials made this structure. NEP89 quenched the two films, and PET-MAD relaxed them, and then, with every mass set to 25 u, melted the middle of the stack at 5000 K, held it at 3200 K for 4.5 ps, cooled it to 1400 K in 9 ps and then to 100 K, and relaxed it. r²SCAN at 500 eV (PAW, Γ point, dipole correction) then relaxed it for up to 12 steps, towards 0.12 eV/Å. Atoms tagged 0 stayed where the potentials put them, and those tagged 2 moved as one body. The undoped stacks' and crystalline oxides' values were calculated beforehand in the DFT code, with the same PAW files. A threshold shift is the vacuum step of a blank, which is the same stack with a layer of HfO₂, less this stack's.", "check_against_measurements": "This method missed its check: for six elements, differences between mean shifts were 0.32 V off, where 0.25 was allowed and predicting no change gives 0.44. That supports a large change's direction, and not its size. The other quantities are unchecked. No measured shift was compared for Pb. No measured shift was compared for Th.", "limits": "There is no silicon channel, gate metal or fixed charge, and the layer was put at the interface by hand. The potentials have no explicit long-range electrostatics. PET-MAD's energies favour large dipoles more than r²SCAN's do, so it probably exaggerates differences between layers. The slab's free faces can set its gap. The melt's height is fixed by an assumed volume for each oxide, which the added thickness mostly repeats.", "note": "This is one small glass. Its step scatters from glass to glass by 0.6 to 1.2 V, depending on the layer, so only the mean of many is a prediction. A state's shares are as the DFT code divides it among the atoms, and another division would give other shares.", "zero_of_the_shifts": "The blank only adds HfO₂ to HfO₂, which should shift nothing, yet its vacuum step lies 0.26 ± 0.05 V from that of the stack with no layer, for an unknown cause. So the zero of these shifts is unsure by about that much, and those from the blank were mostly more negative than the measured ones.", "threshold_shift_of_all_cells_V": {"mean": -0.705, "standard_error": 0.078, "cells": 128, "mean_from_the_stack_with_no_layer": -0.44}, "r2SCAN": {"vacuum_step_hafnia_less_silica_eV": -0.953, "slab_gap_eV": 3.376, "highest_filled_state_shares": {"Si": 0.01, "O": 0.73, "Hf": 0.02, "Pb": 0.22, "Th": 0.01}, "lowest_empty_state_shares": {"Si": 0.01, "O": 0.36, "Hf": 0.04, "Pb": 0.57, "Th": 0.01}, "threshold_shift_V": -0.009, "largest_force_left_eV_per_angstrom": 0.109, "dopants": {"Pb": {"effective_coordination_number": 3.29, "oxygen_bond_angstrom": 2.35, "share_of_its_oxygens_on_Si": 0.5, "share_of_its_oxygens_on_Hf": 0.45}, "Th": {"effective_coordination_number": 5.26, "oxygen_bond_angstrom": 2.306, "share_of_its_oxygens_on_Si": 0.5, "share_of_its_oxygens_on_Hf": 0.42}}, "Si_O_Si_bridges": 43, "oxygens_on_one_Si": 10, "O_O_bonds": 0}, "structure_from_the_learned_potentials": {"cell_angstrom": [10.5, 10.5, 30.0], "elements": "Si O Si O O Si Si O Si O O O O Si O Si O O O O Si O Si O O Si Si Si O O O O Si O O Si O O O Si O O O Si O Si O O O O O O O Si Si O O O O O O O Si Si Si O Si O O Si O O Hf Hf Hf Hf Hf O O O Hf Hf O Hf Hf O O O O O O Hf O O O O O O Hf Hf O Hf O O O O O O Hf O O O Hf O Hf O Hf Hf O O O O O Hf O Hf O O O O O Hf Hf O Hf Hf O O O O O O O O Pb O O O Pb Th Pb Th Pb O O Pb Pb O O O O O", "tags": "111100101001000000000101111000010101001010100010101100110001111111110011222122222111221121121212111112121112121222121121221212121221122121112122111111111111111111", "positions_angstrom": [[7.878, 5.15, 9.102], [3.508, 2.347, 12.647], [0.43, 1.753, 11.517], [1.046, 0.566, 12.542], [0.617, 8.298, 5.97], [5.634, 7.336, 8.651], [4.183, 2.919, 11.342], [6.863, 6.361, 9.101], [0.356, 9.543, 12.369], [8.092, 10.269, 8.047], [0.619, 5.64, 6.106], [4.911, 8.041, 9.907], [3.835, 1.949, 5.48], [0.667, 4.243, 6.936], [4.625, 6.351, 7.825], [8.202, 0.136, 6.452], [4.425, 3.103, 7.722], [7.179, 9.641, 5.64], [0.771, 4.534, 8.535], [8.822, 2.155, 8.681], [4.677, 1.736, 8.56], [5.78, 3.184, 11.563], [8.435, 2.931, 7.314], [2.818, 9.78, 9.79], [5.906, 5.73, 11.998], [1.835, 4.651, 11.586], [5.571, 10.113, 12.997], [1.352, 7.004, 6.566], [7.817, 1.752, 6.329], [5.42, 7.312, 5.479], [9.778, 3.491, 6.614], [0.507, 9.153, 10.762], [3.579, 0.453, 6.123], [6.993, 0.482, 12.946], [2.006, 3.444, 6.504], [3.951, 9.079, 10.729], [9.753, 10.49, 5.972], [1.272, 7.04, 8.2], [3.257, 8.182, 11.869], [5.799, 8.831, 6.045], [4.885, 10.18, 11.5], [2.869, 7.014, 6.018], [0.794, 1.123, 10.052], [7.788, 0.97, 9.095], [6.238, 1.427, 8.884], [0.658, 9.84, 6.468], [7.823, 4.443, 10.564], [2.009, 0.063, 5.914], [9.321, 5.975, 9.039], [0.725, 9.852, 8.077], [7.923, 0.273, 10.516], [9.24, 9.741, 12.587], [3.978, 0.544, 7.701], [3.627, 3.347, 6.326], [7.927, 4.988, 14.716], [0.815, 8.443, 13.425], [5.976, 8.555, 7.638], [4.214, 4.76, 5.727], [7.401, 4.099, 7.837], [1.894, 5.465, 12.984], [9.491, 5.595, 14.764], [3.979, 2.019, 9.999], [6.809, 4.412, 11.867], [0.449, 5.961, 9.14], [8.336, 0.475, 12.05], [0.951, 3.273, 11.637], [1.229, 10.089, 9.613], [7.704, 4.229, 13.235], [4.566, 9.791, 5.562], [4.319, 6.324, 6.222], [9.351, 1.771, 11.97], [1.049, 5.8, 10.642], [6.814, 4.355, 22.989], [9.402, 2.602, 24.088], [4.152, 9.604, 24.081], [2.484, 4.323, 19.14], [9.404, 9.602, 24.085], [8.255, 0.856, 24.513], [5.405, 6.103, 22.505], [2.684, 6.104, 22.7], [1.568, 4.355, 22.992], [5.223, 6.179, 20.275], [4.162, 6.918, 15.213], [10.359, 2.566, 20.432], [9.401, 6.101, 24.087], [5.446, 4.358, 24.464], [9.306, 7.807, 20.349], [1.276, 4.341, 20.866], [0.195, 7.857, 24.454], [4.057, 4.411, 20.525], [6.451, 2.711, 18.727], [1.568, 7.855, 22.984], [6.516, 7.796, 20.894], [8.254, 4.355, 24.516], [1.481, 7.755, 17.124], [0.195, 4.35, 24.462], [1.18, 2.68, 18.899], [1.319, 0.901, 20.816], [2.353, 7.717, 19.028], [2.46, 1.073, 18.88], [6.731, 9.457, 18.83], [6.817, 7.85, 22.986], [3.754, 6.079, 18.653], [2.681, 2.607, 22.704], [9.192, 5.723, 18.666], [3.725, 2.734, 18.708], [6.645, 6.139, 18.81], [0.157, 2.597, 22.506], [5.134, 2.593, 20.253], [7.936, 6.101, 22.694], [4.148, 0.628, 20.011], [5.402, 2.613, 22.505], [6.818, 0.855, 22.986], [2.681, 9.606, 22.693], [0.006, 9.657, 20.389], [5.444, 0.856, 24.453], [7.94, 0.822, 18.942], [5.464, 9.585, 20.399], [8.255, 7.848, 24.513], [9.186, 4.329, 20.771], [7.93, 2.607, 22.699], [3.005, 7.859, 24.511], [6.577, 0.908, 20.757], [4.152, 2.606, 24.09], [1.321, 7.798, 20.835], [1.566, 0.855, 22.986], [7.868, 3.983, 15.992], [3.004, 0.853, 24.512], [1.541, 9.612, 19.021], [0.154, 9.606, 22.5], [5.445, 7.855, 24.457], [8.08, 7.836, 18.733], [7.809, 4.283, 19.224], [3.004, 4.358, 24.521], [4.153, 6.105, 24.09], [10.317, 6.015, 20.492], [5.404, 9.601, 22.498], [9.325, 9.728, 18.671], [1.177, 6.036, 19.017], [6.53, 4.359, 20.8], [0.16, 6.1, 22.507], [7.858, 0.869, 16.977], [0.195, 0.85, 24.46], [7.928, 9.602, 22.704], [4.229, 5.152, 16.572], [2.029, 4.702, 17.016], [2.319, 0.575, 17.021], [9.298, 0.806, 20.61], [10.199, 6.579, 12.785], [4.216, 6.642, 13.042], [2.848, 1.255, 14.418], [0.116, 5.983, 16.799], [0.403, 9.767, 16.701], [4.105, 8.105, 20.022], [4.735, 0.193, 14.237], [6.23, 8.098, 15.547], [6.497, 2.201, 16.112], [6.802, 6.142, 14.773], [3.362, 4.381, 11.076], [8.979, 2.646, 18.889], [5.818, 8.518, 13.329], [8.943, 7.63, 16.983]]}, "structure_after_r2SCAN": {"cell_angstrom": [10.5, 10.5, 30.0], "elements": "Si O Si O O Si Si O Si O O O O Si O Si O O O O Si O Si O O Si Si Si O O O O Si O O Si O O O Si O O O Si O Si O O O O O O O Si Si O O O O O O O Si Si Si O Si O O Si O O Hf Hf Hf Hf Hf O O O Hf Hf O Hf Hf O O O O O O Hf O O O O O O Hf Hf O Hf O O O O O O Hf O O O Hf O Hf O Hf Hf O O O O O Hf O Hf O O O O O Hf Hf O Hf Hf O O O O O O O O Pb O O O Pb Th Pb Th Pb O O Pb Pb O O O O O", "tags": "111100101001000000000101111000010101001010100010101100110001111111110011222122222111221121121212111112121112121222121121221212121221122121112122111111111111111111", "positions_angstrom": [[7.889, 5.16, 9.073], [3.538, 2.386, 12.623], [0.415, 1.796, 11.503], [1.043, 0.65, 12.561], [0.617, 8.298, 5.97], [5.634, 7.336, 8.651], [4.123, 2.896, 11.256], [6.863, 6.361, 9.101], [0.366, 9.637, 12.392], [8.092, 10.269, 8.047], [0.619, 5.64, 6.106], [4.913, 8.047, 9.905], [3.835, 1.949, 5.48], [0.667, 4.243, 6.936], [4.625, 6.351, 7.825], [8.202, 0.136, 6.452], [4.425, 3.103, 7.722], [7.179, 9.641, 5.64], [0.771, 4.534, 8.535], [8.822, 2.155, 8.681], [4.677, 1.736, 8.56], [5.73, 3.132, 11.292], [8.435, 2.931, 7.314], [2.805, 9.77, 9.764], [5.919, 5.675, 11.804], [1.835, 4.67, 11.562], [5.543, 10.106, 12.97], [1.352, 7.004, 6.566], [7.817, 1.752, 6.329], [5.42, 7.312, 5.479], [9.778, 3.491, 6.614], [0.506, 9.205, 10.797], [3.579, 0.453, 6.123], [6.966, 0.499, 12.925], [2.006, 3.444, 6.504], [3.921, 9.068, 10.721], [9.753, 10.49, 5.972], [1.272, 7.04, 8.2], [3.217, 8.156, 11.835], [5.799, 8.831, 6.045], [4.843, 10.185, 11.488], [2.869, 7.014, 6.018], [0.793, 1.147, 10.048], [7.788, 0.97, 9.095], [6.238, 1.427, 8.884], [0.658, 9.84, 6.468], [7.878, 4.403, 10.505], [2.009, 0.063, 5.914], [9.321, 5.997, 8.995], [0.725, 9.852, 8.077], [7.931, 0.266, 10.512], [9.246, 9.801, 12.617], [3.978, 0.544, 7.701], [3.627, 3.347, 6.326], [7.779, 4.811, 14.471], [0.826, 8.56, 13.474], [5.976, 8.555, 7.638], [4.214, 4.76, 5.727], [7.401, 4.099, 7.837], [1.894, 5.493, 12.947], [9.314, 5.434, 14.266], [3.875, 1.962, 9.948], [6.75, 4.316, 11.699], [0.442, 5.965, 9.118], [8.325, 0.506, 12.044], [0.923, 3.315, 11.617], [1.226, 10.112, 9.614], [7.48, 3.929, 13.106], [4.566, 9.791, 5.562], [4.319, 6.324, 6.222], [9.332, 1.804, 11.947], [1.047, 5.819, 10.615], [6.628, 3.702, 22.442], [9.215, 1.948, 23.54], [3.965, 8.951, 23.533], [2.286, 3.658, 18.549], [9.217, 8.948, 23.538], [8.068, 0.202, 23.966], [5.219, 5.449, 21.957], [2.497, 5.451, 22.153], [1.381, 3.702, 22.444], [5.018, 5.528, 19.722], [4.086, 6.783, 15.146], [10.16, 1.928, 19.88], [9.214, 5.447, 23.54], [5.259, 3.704, 23.917], [9.148, 7.178, 19.918], [1.094, 3.676, 20.307], [0.008, 7.204, 23.906], [3.862, 3.757, 19.943], [6.232, 2.126, 18.152], [1.381, 7.202, 22.436], [6.342, 7.15, 20.331], [8.067, 3.702, 23.968], [1.231, 7.083, 16.576], [0.008, 3.697, 23.914], [0.975, 2.007, 18.324], [1.142, 0.256, 20.267], [2.144, 7.071, 18.467], [2.26, 0.405, 18.353], [6.484, 8.813, 18.294], [6.63, 7.196, 22.438], [3.547, 5.433, 18.098], [2.494, 1.954, 22.156], [8.96, 5.178, 18.253], [3.522, 2.059, 18.137], [6.405, 5.487, 18.271], [-0.03, 1.944, 21.958], [4.944, 1.96, 19.682], [7.749, 5.447, 22.146], [3.943, -0.018, 19.468], [5.216, 1.96, 21.957], [6.632, 0.201, 22.438], [2.494, 8.952, 22.145], [-0.192, 9.012, 19.854], [5.257, 0.203, 23.905], [7.74, 0.153, 18.422], [5.236, 8.94, 19.86], [8.068, 7.194, 23.966], [9.0, 3.666, 20.228], [7.744, 1.953, 22.152], [2.818, 7.205, 23.963], [6.382, 0.266, 20.191], [3.965, 1.953, 23.543], [1.162, 7.147, 20.288], [1.379, 0.201, 22.439], [7.988, 3.879, 15.801], [2.818, 0.2, 23.964], [1.329, 8.966, 18.46], [-0.033, 8.952, 21.953], [5.259, 7.202, 23.909], [7.873, 7.193, 18.336], [7.613, 3.663, 18.671], [2.817, 3.705, 23.974], [3.966, 5.452, 23.542], [10.144, 5.363, 19.975], [5.217, 8.947, 21.95], [9.053, 9.054, 18.217], [0.977, 5.386, 18.479], [6.339, 3.705, 20.253], [-0.026, 5.447, 21.959], [7.574, 0.219, 16.444], [0.008, 0.196, 23.912], [7.741, 8.949, 22.156], [4.027, 4.73, 15.995], [1.833, 4.065, 16.473], [2.184, -0.102, 16.457], [9.113, 0.18, 20.084], [10.233, 6.702, 12.599], [4.318, 6.633, 12.964], [2.859, 1.366, 14.524], [-0.175, 5.307, 16.349], [0.307, 9.099, 16.033], [3.909, 7.458, 19.459], [4.734, 0.203, 14.225], [6.26, 7.931, 15.505], [6.504, 1.818, 15.6], [6.586, 5.894, 14.552], [3.328, 4.372, 10.993], [8.764, 1.998, 18.335], [5.802, 8.509, 13.259], [8.651, 7.007, 16.539]]}, "run_times": ["melt and quench of 2 cells with the learned potential PET-MAD, 64 runs (162 atoms): 2,107 to 6,017 s each on 4 vCPUs (AMD EPYC, Intel Xeon).", "r²SCAN relaxation, 128 runs (162 atoms): 150 to 1,161 s each on 16 vCPUs (AMD EPYC, Intel Xeon).", "HSE06 single point, 4 runs (162 atoms): 513 to 1,019 s each on 16 vCPUs (AMD EPYC, Intel Xeon)."]}